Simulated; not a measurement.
{"material": "In(101) on Ti-ended Ti₂GaC(0001) (211 MAX structure)", "family": "metal films on conducting carbides and nitrides", "design": {"metal": "In(101)", "substrate": "Ti2GaC(0001):Ti"}, "interface": "In(101) on Ti-ended Ti₂GaC(0001) (211 MAX structure)", "metal_structure": "body-centred tetragonal", "model": "A clean film on a clean face, at 0 K. It is strained to a common cell with at least six of its atoms to a layer, and never to a smaller one or a multiple of that, even where the two lattices match, so it usually meets the face at many different sites. The work of adhesion is the work to part them, or twice the metal's surface energy if that is less. The contact angle follows from it by the Young–Dupré equation.", "method": "r²SCAN+rVV10 with PAW at 450 eV, in the DFT code. The learned potential PET-MAD searched for the face's reconstruction and the film's placing, and DFT relaxed the lowest that it found, with the ceramic's lower half held and the film's outer layers rigid. There is no dipole correction. Each material's crystal and surface energy, and an insulator's band edges, were calculated once beforehand, and aren't among this design's timed runs.", "check_against_measurements": {"summary": "The work of adhesion was compared with published wetting, mostly read at second hand (Samsonov 1980, Xiao 1996, Nicholas 1998, Frage 2002, and others). Nearly all is of liquid drops, whose works were divided by 0.78, the median ratio of the liquids' measured tensions to the calculated surface energies. Only six pairs on these crystals were scored, too few for a verdict. Changes between Ag, Cu, Co and Ni on TiN were 0.89 J/m² off, against 1.68 for predicting none. The one change of substrate was 2.7 J/m² off, against a single doubtful angle for Co on ZrN, so the least change is supported only for a change of metal. On TiN and TiC, Ag, Cu, Co and Sn came out 0.5 to 1.2 J/m² too high. Pairs that reacted in the laboratory or were disputed were left out, though some are allowed here, such as Co on TiC. The angle was not scored, and the height is unchecked. Those six are all on the rock salt structure. Two that were found later, Cu on Mo₂C and Ag on Ti₂SnC, were missed by 0.1 and 0.2 J/m². The second was calculated to wet fully, so its value is just twice silver's surface energy. The other structures are unchecked, as are films of Sb, Bi and compounds.", "properties": {"work of adhesion": {"bar": "missed, with an error in a change of 1.30 J/m² where at most 0.45 was allowed, on 4 independent changes where 8 were needed", "least_change_taken_as_resolved": "1.5 J/m²"}}}, "warnings": ["This face's ending names its highest atoms, or an ionic crystal's highest cation, which needn't make up its whole outer plane."], "caution": "Some of these results are doubtful; see the notes after them.", "work_of_adhesion_J_per_m2": 1.03, "work_to_part_J_per_m2": 3.11, "work_to_part_before_sides_relax_J_per_m2": 3.25, "work_to_part_by_PET_MAD_J_per_m2": 2.86, "given_back_as_sides_relax_J_per_m2": {"film": 0.13, "ceramic": 0.01}, "contact_angle_degrees": 0, "metal_surface_energy_J_per_m2": 0.52, "ceramic_surface_energy_mean_of_both_faces_J_per_m2": 2.48, "first_layer_above_highest_ceramic_atom_angstrom": 2.36, "first_layer_to_nearest_ceramic_atom": {"In–Ti": {"least_angstrom": 2.86, "mean_angstrom": 2.92, "film_atoms": 10, "film_atoms_near_the_least": 10, "near_means_within_angstrom": 0.35}, "In–C": {"least_angstrom": 3.5, "mean_angstrom": 3.76, "film_atoms": 10, "film_atoms_near_the_least": 7, "near_means_within_angstrom": 0.35}, "In–Ga": {"least_angstrom": 6.99, "mean_angstrom": 7.05, "film_atoms": 10, "film_atoms_near_the_least": 10, "near_means_within_angstrom": 0.35}}, "in_the_top_angstrom_of_a_cell_of_the_bare_face": "1 Ti", "area_angstrom2": 97.4, "film_principal_strains": [0.0404, -0.0146], "angle_as_laid_between_film_shortest_in_plane_bond_and_face_shortest_repeat_degrees": 30.0, "k_mesh": [4, 2, 1], "crystals": ["Ti₂GaC is indexed in P63/mmc, with a = 3.061 Å, c = 13.313 Å, as DFT relaxed it. It started from the Materials Project's entry mp-12537, which PET-MAD relaxed first."], "structure_relaxed_by_PET_MAD": {"cell_angstrom": [[-3.061, 5.302, 0.0], [-13.775, -7.953, 0.0], [0.0, 0.0, 32.515]], "elements": ["Ti", "Ti", "Ti", "Ti", "Ti", "Ti", "Ti", "Ti", "Ti", "Ti", "Ti", "Ti", "C", "C", "C", "C", "C", "C", "C", "C", "C", "C", "C", "C", "Ti", "Ti", "Ti", "Ti", "Ti", "Ti", "Ti", "Ti", "Ti", "Ti", "Ti", "Ti", "Ga", "Ga", "Ga", "Ga", "Ga", "Ga", "Ga", "Ga", "Ga", "Ga", "Ga", "Ga", "Ti", "Ti", "Ti", "Ti", "Ti", "Ti", "Ti", "Ti", "Ti", "Ti", "Ti", "Ti", "C", "C", "C", "C", "C", "C", "C", "C", "C", "C", "C", "C", "Ti", "Ti", "Ti", "Ti", "Ti", "Ti", "Ti", "Ti", "Ti", "Ti", "Ti", "Ti", "Ga", "Ga", "Ga", "Ga", "Ga", "Ga", "Ga", "Ga", "Ga", "Ga", "Ga", "Ga", "In", "In", "In", "In", "In", "In", "In", "In", "In", "In", "In", "In", "In", "In", "In", "In", "In", "In", "In", "In", "In", "In", "In", "In", "In", "In", "In", "In", "In", "In", "In", "In", "In", "In", "In", "In", "In", "In", "In", "In"], "positions_angstrom": [[-12.287, -3.552, 16.59], [-10.738, -6.2, 16.566], [-9.206, -3.544, 16.629], [-7.637, -0.872, 16.631], [-10.729, -0.892, 16.63], [-6.108, -3.521, 16.632], [-4.577, -0.872, 16.546], [-3.059, 1.77, 16.58], [-6.103, 1.783, 16.56], [-1.532, -0.875, 16.586], [-13.782, -6.185, 16.544], [-15.333, -3.53, 16.541], [-13.791, -2.656, 15.434], [-12.257, -5.305, 15.429], [-10.727, -2.657, 15.495], [-9.187, 0.001, 15.507], [-9.194, -5.307, 15.489], [-7.658, -2.652, 15.509], [-6.122, 0.007, 15.459], [-4.586, 2.653, 15.422], [-4.588, -2.649, 15.46], [-3.059, 0.01, 15.414], [-1.539, 2.652, 15.418], [-0.014, 0.002, 15.398], [-13.779, -4.414, 14.276], [-12.248, -7.066, 14.274], [-10.714, -4.412, 14.317], [-9.188, -1.768, 14.349], [-12.241, -1.766, 14.317], [-7.658, -4.418, 14.348], [-6.138, -1.773, 14.322], [-4.6, 0.884, 14.286], [-7.668, 0.879, 14.322], [-3.064, -1.767, 14.29], [-1.54, 0.887, 14.276], [-3.07, 3.534, 14.279], [-12.23, -3.521, 12.121], [-10.694, -6.171, 12.12], [-9.176, -3.525, 12.138], [-7.669, -0.888, 12.135], [-10.705, -0.875, 12.139], [-6.139, -3.539, 12.134], [-4.611, -0.893, 12.118], [-3.071, 1.771, 12.106], [-6.144, 1.763, 12.118], [-1.538, -0.885, 12.107], [-13.778, -6.177, 12.104], [-15.308, -3.535, 12.104], [-13.775, -4.418, 9.931], [-12.245, -7.07, 9.931], [-10.714, -4.418, 9.931], [-9.184, -1.767, 9.931], [-12.245, -1.767, 9.931], [-7.653, -4.418, 9.931], [-6.122, -1.767, 9.931], [-4.592, 0.884, 9.931], [-7.653, 0.884, 9.931], [-3.061, -1.767, 9.931], [-1.531, 0.884, 9.931], [-3.061, 3.535, 9.931], [-13.775, -2.651, 8.8], [-12.245, -5.302, 8.8], [-10.714, -2.651, 8.8], [-9.183, 0.0, 8.8], [-9.183, -5.302, 8.8], [-7.653, -2.651, 8.8], [-6.122, 0.0, 8.8], [-4.592, 2.651, 8.8], [-4.592, -2.651, 8.8], [-3.061, 0.0, 8.8], [-1.53, 2.651, 8.8], [0.0, 0.0, 8.8], [-12.244, -3.534, 7.637], [-10.714, -6.185, 7.637], [-9.183, -3.534, 7.637], [-7.652, -0.883, 7.637], [-10.714, -0.883, 7.637], [-6.122, -3.534, 7.637], [-4.591, -0.883, 7.637], [-3.061, 1.768, 7.637], [-6.122, 1.768, 7.637], [-1.53, -0.883, 7.637], [-13.775, -6.185, 7.637], [-15.306, -3.534, 7.637], [-13.776, -4.418, 5.5], [-12.246, -7.069, 5.5], [-10.715, -4.418, 5.5], [-9.184, -1.767, 5.5], [-12.246, -1.767, 5.5], [-7.654, -4.418, 5.5], [-6.123, -1.767, 5.5], [-4.593, 0.884, 5.5], [-7.654, 0.884, 5.5], [-3.062, -1.767, 5.5], [-1.532, 0.884, 5.5], [-3.062, 3.535, 5.5], [-6.199, 5.251, 18.964], [-7.647, 7.932, 19.013], [-8.962, 3.669, 18.981], [-10.534, 6.306, 19.002], [-10.731, 0.862, 19.027], [-12.264, 3.52, 19.024], [-14.165, 0.632, 18.989], [-15.592, 3.393, 18.991], [-2.873, 5.44, 18.973], [-17.412, 0.598, 18.956], [-3.594, 3.228, 21.731], [-3.653, 6.809, 21.59], [-6.35, 1.624, 21.686], [-6.365, 5.18, 21.826], [-9.155, -0.016, 21.653], [-9.148, 3.558, 21.853], [-11.915, -1.649, 21.816], [-11.919, 1.924, 21.646], [-14.724, -3.119, 21.558], [-14.661, 0.316, 21.823], [-4.498, 4.772, 24.315], [-4.651, 8.219, 24.315], [-7.253, 3.182, 24.315], [-7.406, 6.628, 24.315], [-10.008, 1.591, 24.315], [-10.161, 5.038, 24.315], [-12.763, 0.0, 24.315], [-12.916, 3.447, 24.315], [-15.518, -1.59, 24.315], [-15.671, 1.856, 24.315], [-5.266, 2.922, 27.015], [-5.419, 6.368, 27.015], [-8.021, 1.331, 27.015], [-8.174, 4.778, 27.015], [-10.776, -0.26, 27.015], [-10.929, 3.187, 27.015], [-13.531, -1.85, 27.015], [-13.684, 1.596, 27.015], [-2.511, 4.512, 27.015], [-16.44, 0.006, 27.015]]}, "structure_relaxed_by_DFT": {"cell_angstrom": [[-3.061, 5.302, 0.0], [-13.775, -7.953, 0.0], [0.0, 0.0, 32.515]], "elements": ["Ti", "Ti", "Ti", "Ti", "Ti", "Ti", "Ti", "Ti", "Ti", "Ti", "Ti", "Ti", "C", "C", "C", "C", "C", "C", "C", "C", "C", "C", "C", "C", "Ti", "Ti", "Ti", "Ti", "Ti", "Ti", "Ti", "Ti", "Ti", "Ti", "Ti", "Ti", "Ga", "Ga", "Ga", "Ga", "Ga", "Ga", "Ga", "Ga", "Ga", "Ga", "Ga", "Ga", "Ti", "Ti", "Ti", "Ti", "Ti", "Ti", "Ti", "Ti", "Ti", "Ti", "Ti", "Ti", "C", "C", "C", "C", "C", "C", "C", "C", "C", "C", "C", "C", "Ti", "Ti", "Ti", "Ti", "Ti", "Ti", "Ti", "Ti", "Ti", "Ti", "Ti", "Ti", "Ga", "Ga", "Ga", "Ga", "Ga", "Ga", "Ga", "Ga", "Ga", "Ga", "Ga", "Ga", "In", "In", "In", "In", "In", "In", "In", "In", "In", "In", "In", "In", "In", "In", "In", "In", "In", "In", "In", "In", "In", "In", "In", "In", "In", "In", "In", "In", "In", "In", "In", "In", "In", "In", "In", "In", "In", "In", "In", "In"], "positions_angstrom": [[-12.274, -3.554, 16.594], [-10.731, -6.201, 16.568], [-9.203, -3.543, 16.628], [-7.646, -0.886, 16.628], [-10.729, -0.893, 16.621], [-6.114, -3.537, 16.627], [-4.58, -0.878, 16.556], [-3.055, 1.76, 16.576], [-6.111, 1.778, 16.586], [-1.526, -0.884, 16.578], [-13.781, -6.192, 16.561], [-15.325, -3.53, 16.559], [-13.788, -2.66, 15.452], [-12.257, -5.309, 15.449], [-10.726, -2.659, 15.495], [-9.187, -0.005, 15.505], [-9.194, -5.307, 15.491], [-7.658, -2.657, 15.508], [-6.122, 0.004, 15.48], [-4.584, 2.65, 15.444], [-4.587, -2.653, 15.477], [-3.052, 0.004, 15.43], [-1.536, 2.65, 15.451], [-0.01, -0.002, 15.423], [-13.779, -4.419, 14.297], [-12.248, -7.072, 14.295], [-10.716, -4.416, 14.325], [-9.186, -1.771, 14.35], [-12.242, -1.771, 14.325], [-7.655, -4.42, 14.349], [-6.134, -1.775, 14.334], [-4.597, 0.882, 14.305], [-7.663, 0.877, 14.336], [-3.061, -1.772, 14.304], [-1.533, 0.884, 14.291], [-3.066, 3.53, 14.294], [-12.241, -3.53, 12.129], [-10.705, -6.183, 12.128], [-9.182, -3.532, 12.14], [-7.659, -0.888, 12.139], [-10.711, -0.884, 12.14], [-6.128, -3.538, 12.139], [-4.61, -0.891, 12.128], [-3.066, 1.765, 12.117], [-6.138, 1.754, 12.128], [-1.533, -0.885, 12.117], [-13.772, -6.178, 12.116], [-15.303, -3.537, 12.117], [-13.775, -4.418, 9.931], [-12.245, -7.07, 9.931], [-10.714, -4.418, 9.931], [-9.184, -1.767, 9.931], [-12.245, -1.767, 9.931], [-7.653, -4.418, 9.931], [-6.122, -1.767, 9.931], [-4.592, 0.884, 9.931], [-7.653, 0.884, 9.931], [-3.061, -1.767, 9.931], [-1.531, 0.884, 9.931], [-3.061, 3.535, 9.931], [-13.775, -2.651, 8.8], [-12.245, -5.302, 8.8], [-10.714, -2.651, 8.8], [-9.183, 0.0, 8.8], [-9.183, -5.302, 8.8], [-7.653, -2.651, 8.8], [-6.122, 0.0, 8.8], [-4.592, 2.651, 8.8], [-4.592, -2.651, 8.8], [-3.061, 0.0, 8.8], [-1.53, 2.651, 8.8], [0.0, 0.0, 8.8], [-12.244, -3.534, 7.637], [-10.714, -6.185, 7.637], [-9.183, -3.534, 7.637], [-7.652, -0.883, 7.637], [-10.714, -0.883, 7.637], [-6.122, -3.534, 7.637], [-4.591, -0.883, 7.637], [-3.061, 1.768, 7.637], [-6.122, 1.768, 7.637], [-1.53, -0.883, 7.637], [-13.775, -6.185, 7.637], [-15.306, -3.534, 7.637], [-13.776, -4.418, 5.5], [-12.246, -7.069, 5.5], [-10.715, -4.418, 5.5], [-9.184, -1.767, 5.5], [-12.246, -1.767, 5.5], [-7.654, -4.418, 5.5], [-6.123, -1.767, 5.5], [-4.593, 0.884, 5.5], [-7.654, 0.884, 5.5], [-3.062, -1.767, 5.5], [-1.532, 0.884, 5.5], [-3.062, 3.535, 5.5], [-6.187, 5.206, 18.926], [-7.618, 7.9, 18.996], [-8.968, 3.61, 18.952], [-10.529, 6.246, 19.013], [-10.732, 0.88, 19.017], [-12.268, 3.54, 19.029], [-14.107, 0.635, 18.972], [-15.543, 3.396, 18.97], [-2.934, 5.413, 18.987], [-17.302, 0.658, 18.991], [-3.56, 3.222, 21.683], [-3.701, 6.756, 21.571], [-6.289, 1.628, 21.643], [-6.415, 5.088, 21.764], [-9.112, 0.02, 21.607], [-9.155, 3.552, 21.785], [-11.837, -1.593, 21.762], [-11.906, 1.905, 21.626], [-14.667, -3.113, 21.548], [-14.707, 0.314, 21.762], [-4.502, 4.784, 24.195], [-4.656, 8.231, 24.195], [-7.258, 3.194, 24.195], [-7.41, 6.64, 24.195], [-10.012, 1.603, 24.195], [-10.166, 5.05, 24.195], [-12.768, 0.013, 24.195], [-12.921, 3.459, 24.195], [-15.523, -1.578, 24.195], [-15.676, 1.868, 24.195], [-5.271, 2.934, 26.895], [-5.424, 6.38, 26.895], [-8.026, 1.343, 26.895], [-8.179, 4.79, 26.895], [-10.781, -0.247, 26.895], [-10.934, 3.199, 26.895], [-13.536, -1.838, 26.895], [-13.689, 1.608, 26.895], [-2.516, 4.524, 26.895], [-16.444, 0.018, 26.895]]}, "work_of_adhesion_is_capped": "The calculated work to part is larger than the metal's own work of cohesion, so the work of adhesion is the latter. The work to part is the interface's, and a margin of under about 0.1 J/m² doesn't settle which would break first.", "notes_on_the_results": {"warnings": ["The first layer's atoms have moved sideways against one another by 1.0 Å in rms, so that layer has turned or rearranged under the rest of the film, and the results are for that structure. In PET-MAD this placing takes 2.86 J/m² to part, against a median of 2.86 for all 16."]}, "run_times": ["search of a film's placings with PET-MAD (136 atoms): 190 s on 16 vCPUs (AMD EPYC).", "r²SCAN+rVV10 relaxation of a slab, 5 runs (40 to 136 atoms): 35 to 938 s each on 16 vCPUs (AMD EPYC, Intel Xeon)."]}